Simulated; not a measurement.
{"material": "amorphous SiO₂/largely crystalline HfO₂ with an oxide layer of 75% Th and 25% Ba", "family": "dipole layers between amorphous silica and largely crystalline hafnia", "design": {"dopant": "Th", "codopant": "Ba", "share": 25}, "added_cations_1e14_per_cm2": {"Ba": 1.81, "Th": 5.44}, "method": "Learned potentials made this structure. NEP89 quenched the two films, and PET-MAD relaxed them, and then, with every mass set to 25 u, melted the middle of the stack at 5000 K, held it at 3200 K for 4.5 ps, cooled it to 1400 K in 9 ps and then to 100 K, and relaxed it. r²SCAN at 500 eV (PAW, Γ point, dipole correction) then relaxed it for up to 12 steps, towards 0.12 eV/Å. Atoms tagged 0 stayed where the potentials put them, and those tagged 2 moved as one body. The undoped stacks' and crystalline oxides' values were calculated beforehand in the DFT code, with the same PAW files. A threshold shift is the vacuum step of a blank, which is the same stack with a layer of HfO₂, less this stack's.", "check_against_measurements": "This method missed its check: for six elements, differences between mean shifts were 0.32 V off, where 0.25 was allowed and predicting no change gives 0.44. That supports a large change's direction, and not its size. The other quantities are unchecked. No measured shift was compared for Ba. No measured shift was compared for Th.", "limits": "There is no silicon channel, gate metal or fixed charge, and the layer was put at the interface by hand. The potentials have no explicit long-range electrostatics. PET-MAD's energies favour large dipoles more than r²SCAN's do, so it probably exaggerates differences between layers. The slab's free faces can set its gap. The melt's height is fixed by an assumed volume for each oxide, which the added thickness mostly repeats.", "note": "This is one small glass. Its step scatters from glass to glass by 0.6 to 1.2 V, depending on the layer, so only the mean of many is a prediction. A state's shares are as the DFT code divides it among the atoms, and another division would give other shares.", "zero_of_the_shifts": "The blank only adds HfO₂ to HfO₂, which should shift nothing, yet its vacuum step lies 0.26 ± 0.05 V from that of the stack with no layer, for an unknown cause. So the zero of these shifts is unsure by about that much, and those from the blank were mostly more negative than the measured ones.", "threshold_shift_of_all_cells_V": {"mean": -0.793, "standard_error": 0.072, "cells": 128, "mean_from_the_stack_with_no_layer": -0.529}, "r2SCAN": {"vacuum_step_hafnia_less_silica_eV": 1.272, "slab_gap_eV": 2.904, "highest_filled_state_shares": {"Si": 0.0, "O": 0.95, "Hf": 0.05, "Ba": 0.0, "Th": 0.0}, "lowest_empty_state_shares": {"Si": 0.32, "O": 0.66, "Hf": 0.0, "Ba": 0.01, "Th": 0.0}, "threshold_shift_V": -2.52, "largest_force_left_eV_per_angstrom": 0.943, "dopants": {"Ba": {"effective_coordination_number": 5.26, "oxygen_bond_angstrom": 2.649, "share_of_its_oxygens_on_Si": 0.92, "share_of_its_oxygens_on_Hf": 0.08}, "Th": {"effective_coordination_number": 5.86, "oxygen_bond_angstrom": 2.374, "share_of_its_oxygens_on_Si": 0.48, "share_of_its_oxygens_on_Hf": 0.64}}, "Si_O_Si_bridges": 39, "oxygens_on_one_Si": 17, "O_O_bonds": 0}, "structure_from_the_learned_potentials": {"cell_angstrom": [10.5, 10.5, 30.0], "elements": "Si O O O O O O Si O Si O O Si O Si Si O O O O O O O Si O Si Si Si O Si O O Si O Si O O O Si Si O O O O O O Si Si O O O O O O Si Si O O O O O Si Si O O O O Si O Si O Si Hf O O Hf O O Hf Hf Hf O O Hf O O Hf O O O O O O Hf Hf O O Hf O O O O O O O O Hf O O Hf O O Hf Hf O O Hf O O O O O O Hf O Hf O O O Hf O O O Hf Hf Hf Hf O O O O O Hf Hf Ba Ba O O O O Th Th O Th Th O O Th O O O O O Th O O", "tags": "1110101010101110100110010101011000111110100101100001110011010011010000012111122211122211212122121112111211122212212212112221211112122121212122221111111111111111111111", "positions_angstrom": [[3.183, 5.084, 11.313], [4.063, 10.049, 12.233], [6.379, 4.126, 16.293], [4.388, 4.452, 6.222], [2.281, 5.954, 10.292], [7.135, 4.186, 6.155], [1.566, 1.152, 11.922], [8.097, 5.47, 6.531], [2.49, 3.687, 11.75], [2.338, 1.19, 5.967], [6.677, 1.333, 9.92], [5.652, 2.505, 7.6], [5.44, 7.831, 9.816], [9.619, 7.309, 12.678], [3.301, 1.524, 15.981], [0.326, 8.301, 8.592], [10.03, 9.816, 12.109], [5.387, 7.601, 8.2], [7.51, 8.94, 7.133], [5.865, 2.775, 11.969], [5.88, 8.294, 13.079], [2.685, 3.723, 7.935], [7.8, 0.941, 7.724], [8.761, 5.168, 9.685], [9.202, 10.196, 5.578], [6.857, 1.658, 11.57], [0.176, 9.542, 5.909], [6.652, 7.904, 14.456], [9.549, 5.746, 5.83], [2.141, 2.296, 11.027], [3.675, 5.817, 15.182], [5.148, 8.707, 5.938], [6.307, 1.23, 8.372], [0.181, 9.492, 7.524], [2.386, 7.578, 10.386], [3.47, 5.925, 12.653], [9.886, 8.422, 9.923], [6.033, 9.153, 10.516], [6.044, 5.04, 10.022], [5.132, 10.328, 6.194], [2.997, 8.185, 14.115], [1.743, 5.409, 5.994], [5.978, 4.854, 8.436], [7.517, 4.388, 10.382], [0.517, 6.892, 7.802], [3.301, 1.929, 9.874], [2.816, 6.59, 14.03], [0.481, 6.482, 6.228], [0.49, 7.967, 5.442], [2.345, 2.781, 5.509], [3.814, 0.568, 5.649], [6.353, 6.6, 10.349], [1.854, 8.458, 9.141], [4.81, 1.454, 16.667], [2.765, 4.144, 6.364], [6.256, 7.944, 6.87], [3.966, 7.8, 10.455], [8.445, 1.774, 11.891], [8.501, 5.274, 8.106], [6.626, 0.217, 12.401], [6.557, 0.323, 5.532], [7.849, 10.387, 6.462], [5.558, 9.527, 12.073], [1.466, 8.123, 11.628], [1.267, 0.123, 5.337], [10.016, 5.63, 10.384], [5.297, 0.058, 7.82], [2.272, 2.344, 8.68], [1.971, 1.234, 7.55], [5.749, 4.013, 7.046], [7.004, 6.656, 6.251], [10.293, 8.284, 11.633], [9.903, 2.16, 24.228], [2.332, 2.654, 16.663], [6.831, 0.516, 21.065], [8.489, 3.921, 19.189], [3.39, 1.658, 14.381], [3.505, 3.908, 24.654], [2.062, 7.407, 23.132], [4.653, 5.657, 24.22], [6.84, 2.205, 16.742], [8.206, 9.295, 19.784], [0.302, 4.52, 16.342], [9.901, 5.659, 24.236], [5.903, 5.658, 22.636], [5.945, 0.406, 24.602], [8.952, 0.205, 18.552], [6.295, 8.112, 18.539], [8.753, 7.41, 24.663], [0.264, 0.709, 17.559], [8.756, 0.416, 24.662], [6.834, 2.628, 18.8], [8.754, 3.908, 24.658], [4.652, 9.154, 24.226], [0.767, 2.106, 20.594], [0.652, 9.152, 22.651], [1.994, 0.449, 20.856], [5.979, 2.33, 20.55], [1.025, 2.559, 9.733], [0.696, 3.91, 24.601], [2.64, 8.967, 18.347], [4.454, 7.898, 20.633], [0.004, 3.702, 19.46], [3.18, 9.156, 22.838], [2.333, 5.619, 19.104], [7.179, 0.234, 17.497], [6.418, 6.075, 16.738], [8.432, 2.16, 22.839], [0.696, 0.409, 24.601], [7.318, 7.409, 23.129], [4.689, 5.99, 17.801], [3.504, 7.407, 24.653], [9.903, 9.158, 24.238], [0.922, 5.573, 20.444], [8.431, 9.161, 22.852], [3.177, 5.657, 22.837], [2.862, 9.078, 20.3], [0.659, 2.158, 22.645], [1.806, 3.823, 21.099], [4.623, 3.72, 20.374], [0.651, 5.662, 22.649], [3.183, 2.156, 22.844], [5.946, 3.914, 24.601], [8.386, 7.449, 18.899], [3.505, 0.405, 24.657], [6.259, 9.134, 20.518], [8.341, 6.906, 16.905], [7.112, 7.275, 20.914], [9.851, 8.88, 18.057], [7.319, 0.41, 23.134], [9.6, 6.047, 19.697], [8.43, 5.66, 22.848], [5.944, 7.404, 24.597], [0.195, 2.539, 16.47], [7.316, 3.91, 23.129], [1.054, 9.296, 16.988], [4.651, 2.157, 24.233], [1.07, 7.292, 16.671], [5.905, 2.164, 22.65], [9.516, 1.385, 20.064], [0.695, 7.409, 24.61], [5.906, 9.153, 22.644], [2.067, 3.907, 23.128], [2.068, 0.406, 23.13], [9.631, 0.755, 9.975], [5.19, 3.892, 13.949], [8.012, 8.798, 14.567], [8.843, 2.654, 17.422], [0.285, 9.275, 15.05], [5.727, 8.102, 15.814], [5.197, 5.82, 20.066], [9.853, 7.024, 14.99], [1.79, 7.465, 20.965], [8.841, 0.39, 13.885], [2.314, 5.394, 16.956], [1.27, 6.167, 14.196], [7.228, 5.476, 18.677], [4.979, 9.565, 17.414], [4.627, 4.703, 10.675], [2.744, 10.458, 16.153], [4.711, 10.23, 19.569], [7.008, 6.321, 14.632], [10.464, 1.659, 14.763], [2.297, 10.198, 13.56], [7.428, 3.744, 20.954], [7.409, 1.677, 14.935]]}, "structure_after_r2SCAN": {"cell_angstrom": [10.5, 10.5, 30.0], "elements": "Si O O O O O O Si O Si O O Si O Si Si O O O O O O O Si O Si Si Si O Si O O Si O Si O O O Si Si O O O O O O Si Si O O O O O O Si Si O O O O O Si Si O O O O Si O Si O Si Hf O O Hf O O Hf Hf Hf O O Hf O O Hf O O O O O O Hf Hf O O Hf O O O O O O O O Hf O O Hf O O Hf Hf O O Hf O O O O O O Hf O Hf O O O Hf O O O Hf Hf Hf Hf O O O O O Hf Hf Ba Ba O O O O Th Th O Th Th O O Th O O O O O Th O O", "tags": "1110101010101110100110010101011000111110100101100001110011010011010000012111122211122211212122121112111211122212212212112221211112122121212122221111111111111111111111", "positions_angstrom": [[3.092, 5.137, 11.243], [3.843, 10.068, 12.134], [5.905, 4.018, 16.077], [4.388, 4.452, 6.222], [2.185, 6.011, 10.23], [7.135, 4.186, 6.155], [1.373, 1.22, 11.882], [8.097, 5.47, 6.531], [2.411, 3.734, 11.706], [2.338, 1.19, 5.967], [6.686, 1.35, 9.904], [5.652, 2.505, 7.6], [5.415, 7.836, 9.819], [9.598, 7.16, 12.577], [2.945, 1.537, 15.921], [0.326, 8.301, 8.592], [9.995, 9.756, 12.138], [5.387, 7.601, 8.2], [7.51, 8.94, 7.133], [5.889, 2.912, 11.825], [5.707, 8.332, 12.956], [2.685, 3.723, 7.935], [7.8, 0.941, 7.724], [8.788, 4.996, 9.658], [9.202, 10.196, 5.578], [6.793, 1.686, 11.561], [0.176, 9.542, 5.909], [6.471, 7.854, 14.313], [9.549, 5.746, 5.83], [2.027, 2.336, 11.007], [3.755, 5.845, 15.094], [5.148, 8.707, 5.938], [6.307, 1.23, 8.372], [0.181, 9.492, 7.524], [2.358, 7.622, 10.384], [3.377, 5.994, 12.572], [9.874, 8.338, 9.914], [5.934, 9.209, 10.463], [6.006, 5.043, 10.037], [5.132, 10.328, 6.194], [2.946, 8.235, 14.118], [1.743, 5.409, 5.994], [5.978, 4.854, 8.436], [7.489, 4.404, 10.38], [0.517, 6.892, 7.802], [3.248, 1.937, 9.914], [2.834, 6.636, 14.002], [0.481, 6.482, 6.228], [0.49, 7.967, 5.442], [2.345, 2.781, 5.509], [3.814, 0.568, 5.649], [6.315, 6.606, 10.361], [1.841, 8.515, 9.141], [4.465, 1.378, 16.548], [2.765, 4.144, 6.364], [6.256, 7.944, 6.87], [3.937, 7.783, 10.438], [8.369, 1.691, 11.937], [8.501, 5.274, 8.106], [6.383, 0.299, 12.361], [6.557, 0.323, 5.532], [7.849, 10.387, 6.462], [5.36, 9.589, 11.999], [1.432, 8.144, 11.627], [1.267, 0.123, 5.337], [10.138, 5.098, 10.286], [5.297, 0.058, 7.82], [2.272, 2.344, 8.68], [1.971, 1.234, 7.55], [5.749, 4.013, 7.046], [7.004, 6.656, 6.251], [10.246, 8.233, 11.641], [9.41, 1.988, 23.976], [2.066, 2.727, 16.605], [6.457, 0.35, 20.803], [8.095, 3.744, 19.019], [3.049, 1.656, 14.309], [3.012, 3.737, 24.402], [1.569, 7.236, 22.88], [4.16, 5.485, 23.968], [6.476, 2.146, 16.566], [7.892, 9.097, 19.694], [-0.015, 4.593, 16.12], [9.408, 5.487, 23.984], [5.41, 5.486, 22.383], [5.452, 0.235, 24.35], [8.483, 0.076, 18.539], [5.982, 8.056, 18.334], [8.26, 7.238, 24.411], [-0.034, 0.728, 17.84], [8.263, 0.244, 24.41], [6.442, 2.464, 18.607], [8.261, 3.736, 24.406], [4.158, 8.983, 23.974], [0.331, 1.917, 20.228], [0.159, 8.981, 22.399], [1.517, 0.262, 20.616], [5.49, 2.135, 20.302], [0.984, 2.565, 9.664], [0.203, 3.739, 24.348], [2.274, 8.872, 18.167], [4.055, 7.749, 20.365], [-0.279, 3.474, 18.897], [2.687, 8.984, 22.586], [2.005, 5.471, 18.915], [6.868, 0.146, 17.344], [5.994, 5.968, 16.486], [7.939, 1.989, 22.586], [0.203, 0.237, 24.349], [6.825, 7.238, 22.877], [4.308, 5.98, 17.64], [3.011, 7.235, 24.401], [9.41, 8.987, 23.986], [0.538, 5.441, 20.181], [7.938, 8.99, 22.599], [2.684, 5.486, 22.585], [2.455, 8.907, 20.117], [0.166, 1.986, 22.393], [1.242, 3.64, 20.829], [4.134, 3.504, 20.069], [0.158, 5.49, 22.397], [2.69, 1.984, 22.592], [5.452, 3.742, 24.349], [7.984, 7.275, 18.694], [3.012, 0.234, 24.405], [5.862, 8.968, 20.305], [7.993, 6.735, 16.716], [6.686, 7.088, 20.678], [9.375, 8.841, 17.798], [6.826, 0.239, 22.882], [9.18, 5.769, 19.458], [7.937, 5.489, 22.596], [5.451, 7.232, 24.345], [-0.132, 2.665, 16.676], [6.823, 3.739, 22.877], [0.659, 9.319, 16.929], [4.158, 1.986, 23.981], [0.716, 7.266, 16.638], [5.412, 1.992, 22.398], [8.911, 1.571, 19.896], [0.202, 7.238, 24.358], [5.412, 8.982, 22.392], [1.574, 3.735, 22.876], [1.575, 0.235, 22.878], [9.626, 0.762, 10.067], [4.822, 3.711, 13.773], [7.867, 8.684, 14.431], [8.379, 2.792, 17.161], [0.078, 9.256, 14.962], [5.533, 8.101, 15.647], [4.823, 5.605, 19.887], [9.66, 6.829, 14.983], [1.336, 7.305, 20.708], [8.662, 0.333, 13.961], [2.108, 5.406, 16.764], [1.326, 6.156, 14.293], [6.797, 5.333, 18.448], [4.629, 9.488, 17.229], [4.524, 4.754, 10.586], [2.338, 10.503, 16.082], [4.354, 10.148, 19.367], [6.722, 6.255, 14.418], [10.133, 1.557, 15.06], [2.042, 10.159, 13.514], [6.849, 3.652, 20.726], [7.039, 1.544, 14.788]]}, "run_times": ["melt and quench of 2 cells with the learned potential PET-MAD, 64 runs (166 atoms): 2,287 to 4,981 s each on 4 vCPUs (AMD EPYC, Intel Xeon).", "r²SCAN relaxation, 128 runs (166 atoms): 161 to 1,592 s each on 16 vCPUs (AMD EPYC, Intel Xeon).", "HSE06 single point, 4 runs (166 atoms): 442 to 631 s each on 16 vCPUs (AMD EPYC)."]}